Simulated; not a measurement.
{"material": "amorphous Mg₀.₉Hf₀.₁O₀.₉₄N₀.₁ on GaN", "family": "amorphous insulators on GaN and silicon carbide", "design": {"channel": "GaN", "host": "Mg", "guest": "Hf", "share": 0.1, "nitrogen": 0.1}, "what": "one cell of amorphous Mg₀.₉Hf₀.₁O₀.₉₄N₀.₁", "formula": "Hf6Mg56N6O59", "method": "Quenched from the melt with the learned potential PET-MAD, which also gave the vibrations, and relaxed with its cell in r²SCAN (our DFT code). The gap with vibrations is from one snapshot, so its difference from the gap at rest is noisy. A gap is at Γ. It passes over one filled level for every 20 anions, and up to as many empty ones that are spread over fewer than ten atoms. The optical permittivity is from r²SCAN in VASP.", "check_against_measurements": {"summary": "Barriers for holes were compared with 18 photoemission values from three groups, mostly of simple oxides on GaN. A change of insulator within one group's values was 0.63 eV off, against 1.03 eV for predicting no change, but among the metal oxides alone it was hardly better than predicting no change. Barriers for electrons failed the same check (1.6 eV off, no better than no change), and oxynitrides, the interface's own dipole and the other properties are unchecked.", "properties": {"barrier for holes": {"bar": "missed, with an error in a change of 0.63 eV, where 0.5 was allowed and predicting no change gives 1.03", "least_change_taken_as_resolved": "0.65 eV"}}, "failed": {"barrier for electrons": "an error in a change of 1.63 eV, against a bar of 0.50 and 1.60 for predicting no change"}}, "known_limit": "Against 12 measured cases on GaN and SiC, ten of this method's conduction edges were within about 0.8 eV, as often high as low. MgO's was about 3 eV too low, and that of an oxide of Al and Ti 1.5 eV too high. So a change in the barrier for electrons between insulators was no better than predicting none.", "caveats": ["By our own rule, a cell is partly crystallised if its cations' strongest Bragg peak is over half a perfect crystal's. Glassy ones have 0.15 to 0.4 of it, and some lie between.", "The hybrid's gaps of these glasses can miss those of real films by about 2 eV either way. Silica's is 9.9 eV against a measured 8.9 (Afanas'ev and Stesmans, 2000), and MgO's barriers on GaN are 2.3 eV for holes and 0.1 for electrons, against a measured 1.2 and 2.8 (Supardan and colleagues, 2019)."], "quench_ps": 13.8, "partly_crystallised": false, "density_g_cm3": 3.762, "optical_permittivity_zz": 3.142, "gap_ev": {"r2scan": 3.176, "hse06": 4.005, "dielectric_dependent_pbe0": 5.299, "dielectric_dependent_pbe0_with_vibrations": 5.03}, "cations": {"Hf": {"anions_around": 5.5, "median_bond_angstrom": 2.099}, "Mg": {"anions_around": 4.536, "median_bond_angstrom": 2.023}}, "largest_force_left_ev_angstrom": 0.018, "structure_from_learned_potential": {"lattice_angstrom": [[11.519, 0.0, 0.0], [0.0, 11.519, 0.0], [0.0, 0.0, 11.519]], "sites_fractional": [["Mg", 0.9648, 0.427, 0.3685], ["O", 0.793, 0.4411, 0.3595], ["O", 0.0187, 0.5303, 0.9699], ["Mg", 0.6172, 0.993, 0.0895], ["O", 0.3628, 0.673, 0.9425], ["O", 0.7655, 0.0912, 0.7628], ["O", 0.3115, 0.1729, 0.7155], ["Mg", 0.1071, 0.0403, 0.6068], ["O", 0.4173, 0.0216, 0.3892], ["Mg", 0.871, 0.7109, 0.2288], ["O", 0.4142, 0.4962, 0.3633], ["N", 0.7673, 0.9527, 0.9981], ["O", 0.921, 0.3163, 0.7576], ["O", 0.7335, 0.6331, 0.1622], ["Mg", 0.2877, 0.2783, 0.8443], ["O", 0.0751, 0.0099, 0.7687], ["Mg", 0.0812, 0.0107, 0.2365], ["Mg", 0.259, 0.2787, 0.5898], ["Mg", 0.9591, 0.6904, 0.9442], ["Mg", 0.4789, 0.9245, 0.2699], ["O", 0.1672, 0.3879, 0.0767], ["Mg", 0.2544, 0.4835, 0.4289], ["Mg", 0.7558, 0.0209, 0.306], ["Mg", 0.5612, 0.46, 0.6625], ["Mg", 0.155, 0.7081, 0.3188], ["Mg", 0.7694, 0.2594, 0.6922], ["Mg", 0.293, 0.4438, 0.1796], ["Mg", 0.6403, 0.962, 0.7425], ["O", 0.1284, 0.8768, 0.3356], ["Mg", 0.3251, 0.5094, 0.6748], ["Mg", 0.6965, 0.7981, 0.9428], ["Mg", 0.1742, 0.2611, 0.321], ["Mg", 0.3488, 0.0063, 0.7021], ["O", 0.636, 0.6741, 0.4054], ["Mg", 0.4658, 0.6587, 0.4342], ["Mg", 0.1609, 0.4592, 0.9208], ["Hf", 0.0667, 0.5199, 0.1541], ["O", 0.1894, 0.4453, 0.5925], ["O", 0.4709, 0.8152, 0.5409], ["O", 0.5149, 0.0511, 0.6668], ["Mg", 0.2505, 0.7382, 0.8438], ["O", 0.7332, 0.861, 0.6347], ["Hf", 0.782, 0.1112, 0.9381], ["N", 0.2751, 0.1328, 0.9807], ["Mg", 0.5614, 0.7277, 0.6663], ["O", 0.3082, 0.8557, 0.0758], ["Hf", 0.4241, 0.1934, 0.0443], ["N", 0.2018, 0.6423, 0.1573], ["O", 0.6857, 0.9895, 0.4554], ["O", 0.2204, 0.0992, 0.2671], ["Mg", 0.7026, 0.5334, 0.478], ["Mg", 0.5031, 0.4194, 0.2379], ["O", 0.4434, 0.7551, 0.2753], ["Mg", 0.9088, 0.2314, 0.1952], ["Hf", 0.6229, 0.3484, 0.9313], ["N", 0.6235, 0.1745, 0.013], ["O", 0.8055, 0.2048, 0.5381], ["O", 0.9629, 0.0124, 0.5199], ["Mg", 0.7075, 0.8192, 0.4661], ["Mg", 0.1336, 0.7989, 0.0698], ["O", 0.9919, 0.6031, 0.2983], ["Mg", 0.6037, 0.5802, 0.0591], ["Mg", 0.483, 0.2175, 0.6968], ["Mg", 0.958, 0.1768, 0.4778], ["O", 0.9762, 0.5004, 0.5251], ["O", 0.2906, 0.4617, 0.8291], ["O", 0.6195, 0.31, 0.7593], ["Mg", 0.1805, 0.9809, 0.9028], ["Mg", 0.9306, 0.6507, 0.4643], ["Hf", 0.9338, 0.3625, 0.94], ["Mg", 0.7981, 0.0289, 0.5809], ["O", 0.9775, 0.7279, 0.6167], ["O", 0.4339, 0.5284, 0.1122], ["O", 0.084, 0.2138, 0.5988], ["Mg", 0.3034, 0.7756, 0.5739], ["Mg", 0.1266, 0.2177, 0.0216], ["O", 0.2402, 0.9433, 0.5717], ["O", 0.4396, 0.3247, 0.9295], ["Mg", 0.62, 0.74, 0.238], ["O", 0.6326, 0.4053, 0.1248], ["Mg", 0.9674, 0.9001, 0.3986], ["O", 0.0063, 0.2522, 0.3368], ["O", 0.2276, 0.6556, 0.4602], ["Mg", 0.7759, 0.4717, 0.1946], ["Mg", 0.2774, 0.0145, 0.1178], ["O", 0.317, 0.8976, 0.8285], ["O", 0.9637, 0.7628, 0.099], ["Mg", 0.524, 0.9793, 0.5127], ["O", 0.101, 0.9731, 0.0718], ["Mg", 0.9226, 0.9323, 0.0851], ["O", 0.2085, 0.6982, 0.6926], ["O", 0.3072, 0.2779, 0.4261], ["Mg", 0.2561, 0.9766, 0.404], ["O", 0.4546, 0.0461, 0.1462], ["O", 0.5556, 0.7549, 0.0549], ["Mg", 0.4685, 0.3611, 0.4632], ["Mg", 0.6415, 0.2431, 0.1841], ["O", 0.5755, 0.5246, 0.8962], ["N", 0.7793, 0.4211, 0.9228], ["O", 0.7032, 0.5992, 0.6594], ["O", 0.5505, 0.2737, 0.3296], ["O", 0.1139, 0.3012, 0.8689], ["O", 0.6442, 0.9107, 0.2349], ["O", 0.4576, 0.5977, 0.621], ["O", 0.9254, 0.4034, 0.1471], ["Mg", 0.7128, 0.2881, 0.4164], ["Mg", 0.1123, 0.6068, 0.5896], ["O", 0.7665, 0.1865, 0.2702], ["Mg", 0.4453, 0.8236, 0.9214], ["Mg", 0.0747, 0.8246, 0.7249], ["O", 0.8143, 0.7011, 0.8615], ["Hf", 0.3689, 0.6992, 0.124], ["O", 0.8552, 0.7779, 0.3864], ["N", 0.9325, 0.192, 0.0102], ["O", 0.4164, 0.3609, 0.6289], ["Mg", 0.7313, 0.5579, 0.8253], ["Mg", 0.0341, 0.1816, 0.7724], ["O", 0.6257, 0.394, 0.5231], ["Mg", 0.8212, 0.7302, 0.6915], ["O", 0.0962, 0.7853, 0.8956], ["Mg", 0.4019, 0.1757, 0.3167], ["Mg", 0.4115, 0.5105, 0.931], ["O", 0.5783, 0.8241, 0.8178], ["O", 0.3813, 0.2933, 0.1781], ["Mg", 0.0284, 0.3778, 0.6295], ["O", 0.9178, 0.9885, 0.2522], ["O", 0.156, 0.4352, 0.2948]]}, "structure_after_r2scan": {"lattice_angstrom": [[11.73, -0.15, 0.04], [-0.15, 10.881, -0.105], [0.04, -0.105, 11.97]], "sites_fractional": [["Mg", 0.9819, 0.4247, 0.3493], ["O", 0.8009, 0.4707, 0.3788], ["O", 0.0109, 0.5204, 0.9635], ["Mg", 0.62, 0.964, 0.082], ["O", 0.3717, 0.6718, 0.9455], ["O", 0.759, 0.0946, 0.7716], ["O", 0.2946, 0.1811, 0.7232], ["Mg", 0.0948, 0.0142, 0.5945], ["O", 0.4173, 0.0297, 0.3985], ["Mg", 0.8699, 0.7385, 0.2392], ["O", 0.4148, 0.5009, 0.369], ["N", 0.779, 0.9409, 0.0006], ["O", 0.956, 0.2982, 0.7428], ["O", 0.7301, 0.6493, 0.1731], ["Mg", 0.2906, 0.2805, 0.8586], ["O", 0.0978, 0.9958, 0.7598], ["Mg", 0.0655, 0.0176, 0.2595], ["Mg", 0.2625, 0.2714, 0.5805], ["Mg", 0.9581, 0.6871, 0.9349], ["Mg", 0.4865, 0.9501, 0.2756], ["O", 0.1517, 0.3944, 0.0856], ["Mg", 0.2582, 0.4738, 0.4292], ["Mg", 0.7592, 0.0187, 0.3132], ["Mg", 0.5614, 0.4533, 0.6556], ["Mg", 0.1574, 0.707, 0.3232], ["Mg", 0.7799, 0.2684, 0.7091], ["Mg", 0.2793, 0.461, 0.1811], ["Mg", 0.6311, 0.9748, 0.7398], ["O", 0.1199, 0.8807, 0.3563], ["Mg", 0.319, 0.506, 0.6811], ["Mg", 0.7005, 0.7919, 0.9267], ["Mg", 0.1746, 0.2583, 0.3181], ["Mg", 0.336, 0.0086, 0.6981], ["O", 0.6093, 0.6825, 0.3979], ["Mg", 0.4414, 0.6782, 0.4076], ["Mg", 0.167, 0.4633, 0.9374], ["Hf", 0.05, 0.5433, 0.1463], ["O", 0.1946, 0.4423, 0.5897], ["O", 0.4662, 0.7997, 0.55], ["O", 0.5019, 0.0541, 0.6672], ["Mg", 0.2599, 0.7185, 0.8392], ["O", 0.7214, 0.8664, 0.6348], ["Hf", 0.7825, 0.1067, 0.9409], ["N", 0.2763, 0.134, 0.9858], ["Mg", 0.5607, 0.7287, 0.6777], ["O", 0.2941, 0.8671, 0.0498], ["Hf", 0.4224, 0.2003, 0.048], ["N", 0.2054, 0.6478, 0.1577], ["O", 0.6762, 0.9961, 0.457], ["O", 0.2249, 0.0931, 0.2723], ["Mg", 0.6804, 0.548, 0.4721], ["Mg", 0.4967, 0.4244, 0.2377], ["O", 0.4332, 0.7795, 0.266], ["Mg", 0.9063, 0.2373, 0.1878], ["Hf", 0.6279, 0.3455, 0.9311], ["N", 0.6248, 0.1663, 0.0134], ["O", 0.8128, 0.2176, 0.5458], ["O", 0.9469, 0.0032, 0.5204], ["Mg", 0.6934, 0.8178, 0.4747], ["Mg", 0.133, 0.799, 0.0675], ["O", 0.9979, 0.6256, 0.3012], ["Mg", 0.6024, 0.5861, 0.0732], ["Mg", 0.4721, 0.2254, 0.7026], ["Mg", 0.9581, 0.1727, 0.4751], ["O", 0.9957, 0.4845, 0.507], ["O", 0.2856, 0.4664, 0.8346], ["O", 0.6084, 0.3179, 0.7566], ["Mg", 0.2047, 0.9678, 0.9028], ["Mg", 0.9061, 0.6121, 0.451], ["Hf", 0.9457, 0.3481, 0.9096], ["Mg", 0.79, 0.0335, 0.5797], ["O", 0.9827, 0.729, 0.6142], ["O", 0.4446, 0.5507, 0.1346], ["O", 0.0962, 0.1985, 0.579], ["Mg", 0.3006, 0.7792, 0.5773], ["Mg", 0.1189, 0.2078, 0.0276], ["O", 0.2443, 0.9475, 0.5657], ["O", 0.4484, 0.327, 0.9229], ["Mg", 0.6135, 0.7501, 0.2455], ["O", 0.6393, 0.4061, 0.1267], ["Mg", 0.9624, 0.871, 0.4176], ["O", 0.0115, 0.209, 0.3203], ["O", 0.2433, 0.6612, 0.4566], ["Mg", 0.7703, 0.483, 0.2171], ["Mg", 0.2663, 0.0198, 0.1262], ["O", 0.3266, 0.8883, 0.8151], ["O", 0.9714, 0.7305, 0.0957], ["Mg", 0.5153, 0.9807, 0.5173], ["O", 0.0902, 0.9804, 0.0943], ["Mg", 0.9244, 0.9271, 0.0893], ["O", 0.2097, 0.6889, 0.6891], ["O", 0.3039, 0.2801, 0.4206], ["Mg", 0.2576, 0.9803, 0.4046], ["O", 0.4453, 0.0607, 0.1573], ["O", 0.5544, 0.7879, 0.0501], ["Mg", 0.4666, 0.356, 0.4556], ["Mg", 0.6413, 0.2332, 0.1867], ["O", 0.6059, 0.5362, 0.9183], ["N", 0.7866, 0.3819, 0.8729], ["O", 0.701, 0.6002, 0.6476], ["O", 0.5461, 0.2745, 0.3198], ["O", 0.1211, 0.2923, 0.881], ["O", 0.6429, 0.9263, 0.2356], ["O", 0.4659, 0.5859, 0.7187], ["O", 0.9231, 0.4178, 0.1853], ["Mg", 0.7176, 0.2921, 0.4229], ["Mg", 0.1133, 0.6074, 0.5738], ["O", 0.7709, 0.1947, 0.2751], ["Mg", 0.4495, 0.831, 0.9134], ["Mg", 0.0821, 0.8095, 0.7338], ["O", 0.823, 0.6988, 0.8439], ["Hf", 0.3687, 0.7147, 0.1156], ["O", 0.834, 0.7587, 0.409], ["N", 0.9279, 0.1962, 0.0137], ["O", 0.4134, 0.3607, 0.6156], ["Mg", 0.7363, 0.5475, 0.809], ["Mg", 0.0907, 0.1783, 0.7542], ["O", 0.6169, 0.3945, 0.5137], ["Mg", 0.8245, 0.738, 0.6784], ["O", 0.1065, 0.7761, 0.8974], ["Mg", 0.3939, 0.1782, 0.3057], ["Mg", 0.4398, 0.5288, 0.877], ["O", 0.583, 0.8315, 0.8191], ["O", 0.3711, 0.3067, 0.1744], ["Mg", 0.039, 0.3678, 0.6138], ["O", 0.9056, 0.9367, 0.2577], ["O", 0.1518, 0.4379, 0.3019]]}, "run_times": ["r²SCAN and HSE06 on the channel's crystal in our DFT code (4 atoms): 11 s on 16 vCPUs (Intel Xeon).", "melt, quench and vibrations of the glass with PET-MAD, 6 runs (127 atoms): 2,554 to 3,021 s each on 4 vCPUs (AMD EPYC).", "r²SCAN relaxation of the glass in our DFT code, 6 runs (127 atoms): 106 to 870 s each on 16 vCPUs (AMD EPYC).", "levels of the glass in our DFT code, once with HSE06 and twice with dielectric-dependent PBE0, 6 runs (127 atoms): 362 to 662 s each on 16 vCPUs (AMD EPYC).", "melt and quench of the insulator on the channel with PET-MAD, 10 runs (314 atoms): 1,157 to 3,369 s each on 16 vCPUs (AMD EPYC, Intel Xeon).", "r²SCAN relaxation of the stack in our DFT code, 10 runs (404 atoms): 398 to 918 s each on 16 vCPUs (AMD EPYC, Intel Xeon)."]}